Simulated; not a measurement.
{"formula": "Rb3WCl7", "space_group": "P4/mbm", "property": "magnetic ground state among collinear orders", "method": {"name": "r²SCAN+U+rVV10 (U = 3 eV on W)", "program": "dft", "known_error": "On oxides and halides with a U in our tests, it told rightly whether a magnet has a net moment or is an antiferromagnet in 158 of 184, missed measured ordered moments by 0.3 μB on average, and gave an order to 10 of 11 that really have none. Its competing phases and elements may have used any of our builds. Put on one zero, their energies agreed within 0.13 meV per atom in nine of ten, but about one magnetic run in fifty ended in another state."}, "notes": ["The moments are spins alone, and a site's is that within a sphere whose radius is about 0.4 of its atom's shortest bond. That holds only a third to three quarters of a 4d or 5d ion's spin.", "A label such as Cl2 counts that element's sites, in the structure's order.", "The values with spin–orbit coupling rest on a further run, with no atom moved and the spins started along c. All the others leave it out.", "The magnetic orders were compared without spin–orbit coupling, which is strong on W, and can change which is lowest."], "caution": "Some of these results are doubtful; see the notes after them.", "structure": {"cell": {"a": 9.787, "c": 6.832}, "sites": [["Rb", "2a", 0, 0, 0], ["Rb", "4h", 0.1779, 0.6779, 0.5], ["W", "2d", 0, 0.5, 0], ["Cl", "2b", 0, 0, 0.5], ["Cl", "4g", 0.1747, 0.6747, 0], ["Cl", "8k", 0.3803, 0.8803, 0.2486]], "relaxed_in": "r²SCAN+U+rVV10 (U = 3 eV on W)", "starting_structure": "a guess, made by putting other elements into a known structure and scaling its cell"}, "values": {"magnetic_order": "antiferromagnetic", "kind_of_order_is_decided_in_this_method": true, "net_moment_μB_per_formula_unit": 0.0, "site_moments_μB": {"W": [1.25, -1.25], "Cl2": [0.03, -0.03]}, "with_spin_orbit": {"sizes_of_spin_moments_μB": {"W": 1.22}}, "without_it_on_the_same_k_points": {"sizes_of_spin_moments_μB": {"W": 1.25}}, "list_of_orders": [{"order": "the ground state's order (spins opposed in all of the W–W pairs at 6.83 Å and all at 6.92 Å)", "energy_meV_per_magnetic_atom": -1.0}, {"order": "spins opposed in all of the W–W pairs at 6.83 Å and half at 6.92 Å", "energy_meV_per_magnetic_atom": -0.8}, {"order": "spins opposed in none of the W–W pairs at 6.83 Å and all at 6.92 Å", "energy_meV_per_magnetic_atom": -0.6}, {"order": "spins opposed in all of the W–W pairs at 6.83 Å and none at 6.92 Å", "energy_meV_per_magnetic_atom": -0.5}, {"order": "parallel spins", "energy_meV_per_magnetic_atom": 0}]}, "ground_state": {"method": "r²SCAN+U+rVV10", "program": "dft", "energy_above_hull_meV_per_atom": 45}, "notes_on_the_results": {"notes": ["By their coarse meshes of k-points, the list's energies can be several meV off.", "Spins are opposed in all of the W–W pairs at 6.83 Å and in all at 6.92 Å. With its spins parallel, the net moment is 2.00 μB per formula unit, which counts the spin outside the spheres too.", "This is the lowest state found from seven collinear starts. The list's distances and energies, per W, are from rougher runs with fewer k-points, on the structure relaxed from parallel spins. With the full k-points, and relaxed only where that promised a gain, this state lies 1.0 meV per W below parallel spins. Relaxing this order promised next to no gain, so its structure is the one to which the parallel start relaxed. The list leaves out further states, from −0.3 up.", "The electrons with a U may settle in several states, and this is the lowest that a search found in this cell.", "The gap in r²SCAN+U+rVV10 may be too narrow, but a U on Mo or W can also open a gap in a crystal that is really a metal."]}}